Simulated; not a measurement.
{"formula": "Na2Ge3P3", "space_group": "C2/m", "property": "point defect", "of": {"defect": "N on P's site", "site": ["P", "4i", 0.4356, 0, 0.1288]}, "method": {"name": "HSE06 supercell at one k-point, with the atoms held where r²SCAN left them after a search in PBEsol, and corrected for its size", "program": "VASP 6.6.1, with our DFT code for the band gap and the permittivities, and pydefect 0.10.1 for the correction"}, "notes": ["VASP then ran HSE06 on one of the defect's structures and on the perfect cell, with the atoms held. Those are the states that were stable in r²SCAN or might become so, and the hybrid hasn't tested any other charge. The valence-band top is the perfect cell's highest level, moved by r²SCAN's step from its k-point to the true top, and the gap of 1.7 eV is HSE06's by our DFT code.", "An electron that might trap itself beside it wasn't sought. Only the nearest neighbours are listed, so longer bonds may be left out.", "The remaining notes are on the crystal's structure and ground state.", "The gap in r²SCAN is typically 20 to 30% too narrow, by our tests."], "structure": {"cell": {"a": 17.614, "b": 3.615, "c": 11.374, "beta": 93.06}, "sites": [["Na", "4i", 0.1531, 0, 0.0345], ["Na", "4i", 0.1674, 0, 0.3608], ["Ge", "4i", 0.01, 0, 0.207], ["Ge", "4i", 0.0433, 0, 0.5885], ["Ge", "4i", 0.3273, 0, 0.2376], ["P", "4i", 0.2522, 0, 0.804], ["P", "4i", 0.373, 0, 0.4373], ["P", "4i", 0.4356, 0, 0.1288]], "relaxed_in": "r²SCAN", "starting_structure": "a calculated one from the Open Quantum Materials Database"}, "values": {"host_band_gap_eV": 1.73, "stable_charges": [0], "transition_levels": []}, "ground_state": {"method": "r²SCAN", "program": "our DFT code", "energy_above_hull_meV_per_atom": 0, "magnetic_order": "none"}, "notes_on_the_results": {"notes": ["Charges from +2 to −2 were calculated, in a supercell of 48 atoms whose images lie 10.3 Å apart. There, at one mean-value k-point, away from Γ, VASP relaxed 19 defect structures with PBEsol, and then, with r²SCAN, the best at each charge that the defect held. A relaxation stops, often at its first step in the second functional, once it is predicted to gain under 4 meV more in the first or 8 meV in the second, and that gain is counted. One that runs out of steps may have up to 50 meV left. The size correction (after Kumagai and Oba) uses a static permittivity of 11.3 to 13.0 by axis. Of three sites it is on the one that is lowest at a charge of 0, by 0.21 and 0.27 eV in PBEsol. Its other charges were started only there, and on another site its levels may differ.", "The defect is neutral at every Fermi level, with no level found in the gap. No positive state was found to be stable in the gap. No negative state was found to be stable in the gap.", "Counting from the valence-band top, the study from r²SCAN's energies, in the same gap, has no level in the gap.", "At a charge of 0, it has 3 Ge at 1.91 to 2.01 Å, where P had 3 Ge at 2.33 to 2.38 Å, and lies 0.4 Å off the site."], "on_the_method": {"known_error": "This sort of defect wasn't checked systematically, but donors' levels deeper than 0.1 eV were 0.3 eV from measured ones on average, and anion vacancies' 0.5 eV."}}, "run_times": {"this_property": ["Our DFT code, r²SCAN single point (16 atoms, 48 k-points): 19 s on 4 vCPUs (Intel Xeon).", "Our DFT code, HSE06 single point with band energies (16 atoms, 60 k-points, bands at 6 k-points): 2.5 min on 32 vCPUs (Intel Xeon).", "Our DFT code, r²SCAN single point with band energies (16 atoms, 60 k-points, bands at 4 k-points): 24 s on 4 vCPUs (Intel Xeon).", "Our DFT code, r²SCAN DFPT Γ-point phonons, permittivity and Born charges with their ground state (16 atoms, 60 k-points, further k-points of its own for the field's response): 80 s on 16 vCPUs (AMD EPYC).", "pydefect, finite-size charge corrections, 28 runs: 2 to 3 s each on 4 vCPUs (AMD EPYC), summing to 64 s.", "Its runs, timed or not, include those on the perfect crystal, and the semilocal search for the defect's structures."]}}